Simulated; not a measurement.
{"formula": "RbH2SBr", "space_group": "Pmma", "property": "one free layer's structure and bands, and the energy to peel it off the crystal", "method": {"name": "r²SCAN+rVV10, with HSE06 for the gap that is marked so", "program": "dft", "known_error": "In our tests its exfoliation energies lay within the wide scatter of measurements for three crystals and 35% under the one measurement for a fourth, the gaps of 11 monolayers were on average a fifth narrower than tunnelling spectra give on a substrate (which itself narrows them), and the ionisation energies of three dichalcogenides were within 0.15 eV of the usual values on a substrate, so that with the narrow gaps their affinities came out 0.4 to 0.6 eV too large, while wide-gap BN's ionisation energy was 1.5 eV too small. Those tests were all without HSE06."}, "notes": ["The layers touch through hydrogen atoms and may be held by hydrogen bonds, which hold none of the crystals in our tests.", "The layer's values leave out spin–orbit coupling.", "The shortest contact between the crystal's layers is H–Br.", "The layer was relaxed with about 14 Å of vacuum between its images, keeping its symmetry, and wasn't tested for distortions or unstable vibrations. Its cell is converged to about 0.3% by its stress, with any steps made between relaxations in fixed cells.", "The space group and the ground state are the bulk crystal's, as are the sizes of the errors in the later notes, though their warnings about the method hold for the layer too.", "The remaining notes are on the crystal's structure and ground state.", "The gap in r²SCAN+rVV10 is typically 20 to 30% too narrow, by our tests."], "caution": "Some of these results are doubtful; see the notes after them.", "structure": {"free_layer": {"layer_group_in_its_standard_setting": "pmma", "cell": {"a": 4.842, "b": 9.435, "gamma": 90.0}, "columns": ["element", "x", "y", "height_Å"], "atoms": [["Rb", 0.0, 0.0, 0.0], ["Rb", 0.0, 0.5, 0.0], ["H", 0.1998, 0.25, -3.57], ["H", 0.8002, 0.25, -3.57], ["H", 0.1998, 0.75, 3.57], ["H", 0.8002, 0.75, 3.57], ["S", 0.0, 0.25, -2.638], ["S", 0.0, 0.75, 2.638], ["Br", 0.5, 0.75, -0.025], ["Br", 0.5, 0.25, 0.025]], "relaxed_in": "r²SCAN+rVV10"}, "bulk_crystal": {"cell": {"a": 9.423, "b": 4.913, "c": 5.766}, "sites": [["Rb", "2a", 0, 0, 0], ["H", "4k", 0.25, 0.2008, 0.3922], ["S", "2e", 0.25, 0, 0.5543], ["Br", "2f", 0.25, 0.5, 0.0406]], "relaxed_in": "r²SCAN+rVV10", "starting_structure": "a calculated one, made by putting other elements into a structure from the Materials Project or the Crystallography Open Database and relaxing it with the learned potential PET-OMat"}}, "values": {"exfoliation_energy_meV_per_Å2": 17.9, "exfoliation_energy_meV_per_atom": 83, "layer_band_gap_eV": 4.45, "layer_gap_is_direct": true, "layer_valence_top_at": "Γ", "layer_conduction_bottom_at": "Γ", "layer_band_gap_hse06_eV": 4.79, "layer_ionisation_energy_eV": 5.4, "layer_electron_affinity_eV": 0.95, "layer_magnetic_order": "none", "layer_thickness_between_outermost_nuclei_Å": 7.14, "layer_strain_when_freed_percent": {"least": -1.4, "greatest": 0.1}, "layer_spacing_in_the_crystal_Å": 5.77, "shortest_contact_between_layers_Å": 2.5}, "ground_state": {"method": "r²SCAN+rVV10", "program": "dft", "energy_above_hull_meV_per_atom": 33, "magnetic_order": "none"}, "notes_on_the_results": {"notes": ["Where the edges lie is less sure than the gap, since other valleys may come close.", "In HSE06, by the DFT code, at the same positions and without spin–orbit coupling, the layer's gap is 4.79 eV, direct or nearly so. The crystal's gap in HSE06 is 5.33 eV.", "The lowest empty level lies so near the vacuum's that it may be a diffuse state, which spreads out from the layer's faces. Its depth, and so the gap and the affinity, can depend much on the functional.", "The remaining notes are on the crystal's structure and ground state.", "The crystal's relaxation moved far from the starting structure."]}, "run_times": {"this_property": ["r²SCAN+rVV10 single point, 11 runs (10 atoms): from 4 s (75 k-points) to 21 s (15 k-points, cell with vacuum) on 4 vCPUs, summing to 2.1 min.", "r²SCAN+rVV10 relaxation in a fixed cell, 5 runs (10 atoms): from 6 s (75 k-points, 4 steps) to 15 s (15 k-points, cell with vacuum, 6 steps) on 16 vCPUs, summing to 45 s.", "r²SCAN+rVV10 single point with band energies (10 atoms, 15 k-points, bands at 36 k-points, cell with vacuum): 6 s on 16 vCPUs (AMD EPYC).", "r²SCAN+rVV10 single point with band energies (10 atoms, 15 k-points, bands at 10 k-points, cell with vacuum): 9 s on 4 vCPUs (AMD EPYC).", "HSE06 single point with band energies (10 atoms, 8 k-points, bands at 1 k-point, cell with vacuum): 15 s on 32 vCPUs (Intel Xeon).", "HSE06 single point with band energies (10 atoms, 24 k-points, bands at 3 k-points): 8 s on 16 vCPUs (AMD EPYC).", "Together these used 33 vCPU-minutes."]}}